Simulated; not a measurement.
{"formula": "Nd6N3S4Br", "space_group": "Pnma", "property": "Bader charges", "method": {"name": "r²SCAN, with Bader's analysis of the density", "program": "our DFT code", "known_error": "In our tests on ten compounds of lanthanides with 4f in the core, our DFT code's charge on the lanthanide was 0.03 to 0.08 e higher than VASP's, and no other element's differed by more."}, "notes": ["Sites are numbered by element in the order of the structure's list, and are given only where an element's atoms differ by 0.05 e or more.", "A Bader charge is not an oxidation state: in a salt it's usually smaller, and in an alloy it also counts how the atoms share the space.", "Our own script averages the atoms' charges, and gives any maximum of the density on a bond between two like atoms of a non-metal or metalloid to those atoms.", "The remaining notes are on the crystal's structure and ground state.", "Nd is calculated as trivalent, with its 4f electrons held in the core, so their moment and levels are left out. Its PAW file is pslibrary's, regenerated with an added f projector that was set by agreement with VASP.", "The gap in r²SCAN is typically 20 to 30% too narrow, by our tests."], "structure": {"cell": {"a": 11.513, "b": 4.023, "c": 27.334}, "sites": [["Nd", "4c", 0.0578, 0.25, 0.0781], ["Nd", "4c", 0.0616, 0.25, 0.8073], ["Nd", "4c", 0.0991, 0.25, 0.5354], ["Nd", "4c", 0.1247, 0.25, 0.2833], ["Nd", "4c", 0.2562, 0.25, 0.6709], ["Nd", "4c", 0.2519, 0.25, 0.9359], ["N", "4c", 0.3872, 0.25, 0.7377], ["N", "4c", 0.4015, 0.25, 0.986], ["N", "4c", 0.4389, 0.25, 0.6253], ["S", "4c", 0.2929, 0.25, 0.102], ["S", "4c", 0.3089, 0.25, 0.362], ["S", "4c", 0.3573, 0.25, 0.4941], ["S", "4c", 0.3641, 0.25, 0.2353], ["Br", "4c", 0.4614, 0.25, 0.8627]], "relaxed_in": "r²SCAN", "starting_structure": "a measured one from the Crystallography Open Database"}, "values": {"mean_charges_e": {"Nd": 1.91, "N": -1.74, "S": -1.37, "Br": -0.77}, "charges_of_unlike_sites_e": {"Nd1": 1.94, "Nd2": 1.88, "Nd3": 1.95, "Nd4": 1.95, "Nd5": 1.91, "Nd6": 1.87, "S1": -1.33, "S2": -1.39, "S3": -1.38, "S4": -1.38}, "mean_basin_volumes_Å3": {"Nd": 19.2, "N": 18.2, "S": 28.5, "Br": 32.5}}, "ground_state": {"method": "r²SCAN", "program": "our DFT code", "energy_above_hull_meV_per_atom": 0, "magnetic_order_without_4f_moments": "none"}, "run_times": {"this_property": ["Our DFT code, r²SCAN single point with Bader charges (56 atoms, 36 k-points): 58 s on 16 vCPUs (Intel Xeon)."]}}